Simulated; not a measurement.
{"series": "Ir(Me-amd)(CO)2* → Ir(Me-amd)(CO)* + CO* (Me-amd is N,N'-dimethylacetamidinate, C4H9N2), on the clean faces of conductors", "what_changes": "the face", "about": "These values are gathered from the members' own records, and the series may have further members that aren't given here. A pair of members is compared in the methods that have both. The methods disagree on it if two put it in opposite orders, each by more than any stated margin, and it's otherwise too close to tell if one is within that margin. Signs are counted likewise. A percentage is null where the mean size is within the margin. Agreement between methods doesn't show that they're right.", "quantities": [{"quantity": "the reaction's energy, in eV", "methods_and_checks": ["Plane-wave PAW DFT. rev-vdW-DF2 made the structures and vibrations, from starts that learned potentials proposed, and r²SCAN+rVV10, optB88-vdW and RPBE are single points on those structures. optB88-vdW is close kin to rev-vdW-DF2, so their agreement shows little, and RPBE has no dispersion, so it binds large fragments too weakly. A star marks what is adsorbed. Each fragment is alone in its cell on a clean face, where a film that grows is crowded and rough. Energies are electronic, with no zero-point energy unless they say so. Against 9 binding energies of H, O and small molecules on Ru, Rh and Ir, derived from measurements, the mean absolute error was 0.33 eV (29% of the mean size) in rev-vdW-DF2, 0.49 (43%) in r²SCAN+rVV10, 0.33 (29%) in optB88-vdW and 0.29 (25%) in RPBE. In rev-vdW-DF2, all of them were too strong. RPBE's error is mostly that of NH₃ and two alkanes, which it binds too weakly or not at all. In rev-vdW-DF2, 7 differences between them of over 0.2 eV (0.61 on average) were 25% off, and 100% had the right sign. So rev-vdW-DF2 missed our pass mark (0.2 eV and 25%, with differences under 50% off and 85% right in sign). Trends between faces are barely tested. No measured case had a halogen, a precursor or a large ligand, or was on Mo or a compound. In all 26 whole reactions that were checked against tabulated enthalpies (of metal halides, carbonyls and RuO₄), all four methods put the way from the gaseous precursor to the film too far uphill, by a mean 1.6 to 1.9 eV a molecule (47% to 57% of the mean size). Their spread doesn't show this error, and how it's shared among the steps is unknown."], "members": [{"member": "Ir(111)", "rev-vdW-DF2": -0.36, "r²SCAN+rVV10": -0.52, "optB88-vdW": -0.37, "RPBE": 0.11}, {"member": "IrAl(110)", "rev-vdW-DF2": -0.78, "r²SCAN+rVV10": -0.95, "optB88-vdW": -0.71, "RPBE": -0.84}, {"member": "IrSi(011)", "rev-vdW-DF2": -0.31, "r²SCAN+rVV10": -0.26, "optB88-vdW": -0.36, "RPBE": -0.46}], "agreement": {"margin": 0.05, "all methods but RPBE": {"on_each_member's_sign": {"agree": 3, "disagree": 0}, "on_each_pair's_order": {"agree": 2, "disagree": 0, "too_close_to_tell": 1}}, "all methods": {"on_each_member's_sign": {"agree": 2, "disagree": 1}, "on_each_pair's_order": {"agree": 2, "disagree": 1}}, "r²SCAN+rVV10 against rev-vdW-DF2": {"on_each_member's_sign": {"agree": 3, "disagree": 0}, "on_each_pair's_order": {"agree": 2, "disagree": 0, "too_close_to_tell": 1}, "mean_difference": -0.0933, "mean_absolute_difference_as_percent_of_the_mean_size": 26.2, "mean_absolute_difference_in_changes_between_members_as_percent_of_their_mean_size": 46.8}, "optB88-vdW against rev-vdW-DF2": {"on_each_member's_sign": {"agree": 3, "disagree": 0}, "on_each_pair's_order": {"agree": 2, "disagree": 0, "too_close_to_tell": 1}, "mean_difference": 0.00333, "mean_absolute_difference_as_percent_of_the_mean_size": 9.0, "mean_absolute_difference_in_changes_between_members_as_percent_of_their_mean_size": 25.5}, "RPBE against rev-vdW-DF2": {"on_each_member's_sign": {"agree": 2, "disagree": 1}, "on_each_pair's_order": {"agree": 2, "disagree": 0, "too_close_to_tell": 1}, "mean_difference": 0.0867, "mean_absolute_difference_as_percent_of_the_mean_size": 46.9, "mean_absolute_difference_in_changes_between_members_as_percent_of_their_mean_size": 131.9}}}, {"quantity": "the barrier, as the rise from the reactants to the highest of them, the top and the products, in eV", "methods_and_checks": ["Plane-wave PAW DFT. rev-vdW-DF2 made the structures and vibrations, from starts that learned potentials proposed, and r²SCAN+rVV10, optB88-vdW and RPBE are single points on those structures. optB88-vdW is close kin to rev-vdW-DF2, so their agreement shows little, and RPBE has no dispersion, so it binds large fragments too weakly. A star marks what is adsorbed. Each fragment is alone in its cell on a clean face, where a film that grows is crowded and rough. Energies are electronic, with no zero-point energy unless they say so. Against 15 barriers of small molecules on Ru, Rh, Ir and NiAl, derived from measurements (three are those of functionals that match molecular beams, one of them RPBE), the mean absolute error was 0.41 eV (46% of the mean size) in rev-vdW-DF2, 0.50 (55%) in r²SCAN+rVV10, 0.35 (39%) in optB88-vdW and 0.16 (18%) in RPBE. On average rev-vdW-DF2 put the 7 from the gas 0.56 eV (77%) too low, the 5 splittings on the surface 0.29 eV (31%) too low and the 3 recombinations 0.28 eV (22%) too high. In rev-vdW-DF2, 29 differences between them of over 0.2 eV (0.87 on average) were 58% off, and 86% had the right sign. So rev-vdW-DF2 missed our pass mark (0.2 eV and 25%, with differences under 50% off and 85% right in sign). RPBE met it. Trends between faces are barely tested. No measured case had a halogen, a precursor or a large ligand, or was on Mo or a silicide. In all 26 whole reactions that were checked against tabulated enthalpies (of metal halides, carbonyls and RuO₄), all four methods put the way from the gaseous precursor to the film too far uphill, by a mean 1.6 to 1.9 eV a molecule (47% to 57% of the mean size). Their spread doesn't show this error, and how it's shared among the steps is unknown."], "members": [{"member": "Ir(111)", "rev-vdW-DF2": 0.07, "r²SCAN+rVV10": 0.0, "optB88-vdW": 0.14, "RPBE": 0.82}, {"member": "IrAl(110)", "rev-vdW-DF2": 0.4, "r²SCAN+rVV10": 0.37, "optB88-vdW": 0.44, "RPBE": 0.01}, {"member": "IrSi(011)", "rev-vdW-DF2": 0.63, "r²SCAN+rVV10": 0.79, "optB88-vdW": 0.53, "RPBE": 0.47}], "agreement": {"margin": 0.05, "all methods but RPBE": {"on_each_member's_sign": {"agree": 2, "disagree": 0, "too_close_to_tell": 1}, "on_each_pair's_order": {"agree": 3, "disagree": 0}}, "all methods": {"on_each_member's_sign": {"agree": 1, "disagree": 0, "too_close_to_tell": 2}, "on_each_pair's_order": {"agree": 1, "disagree": 2}}, "r²SCAN+rVV10 against rev-vdW-DF2": {"on_each_member's_sign": {"agree": 2, "disagree": 0, "too_close_to_tell": 1}, "on_each_pair's_order": {"agree": 3, "disagree": 0}, "mean_difference": 0.02, "mean_absolute_difference_as_percent_of_the_mean_size": 23.6, "mean_absolute_difference_in_changes_between_members_as_percent_of_their_mean_size": 41.1}, "optB88-vdW against rev-vdW-DF2": {"on_each_member's_sign": {"agree": 3, "disagree": 0}, "on_each_pair's_order": {"agree": 3, "disagree": 0}, "mean_difference": 0.00333, "mean_absolute_difference_as_percent_of_the_mean_size": 19.1, "mean_absolute_difference_in_changes_between_members_as_percent_of_their_mean_size": 30.4}, "RPBE against rev-vdW-DF2": {"on_each_member's_sign": {"agree": 2, "disagree": 0, "too_close_to_tell": 1}, "on_each_pair's_order": {"agree": 1, "disagree": 2}, "mean_difference": 0.0667, "mean_absolute_difference_as_percent_of_the_mean_size": 118.2, "mean_absolute_difference_in_changes_between_members_as_percent_of_their_mean_size": 203.6}}}]}